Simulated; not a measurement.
{"subject": "ZnO with Sb on 2.08% of the Zn sites (8.8×10²⁰ cm⁻³)", "series": ["Dopants on 2.08% of the Zn sites of ZnO (8.8×10²⁰ cm⁻³)", "Sb on Zn in ZnO"], "host": {"name": "ZnO", "space_group": "P6_3mc", "conventional_vectors_ang": {"a": [3.235, 0.0, 0.0], "b": [-1.618, 2.802, 0.0], "c": [0.0, 0.0, 5.212]}, "about": "Its lattice was relaxed beforehand in our DFT code, with r²SCAN.", "conduction_edge_at": "Γ", "valence_edge_at": "Γ"}, "cell": {"about": "One neutral dopant in a periodic cell with the undoped lattice, so the dopants form an ordered array, all of them substitutional, with no pairs, clusters or compensating defects. It doesn't show whether so much can be dissolved, or how much of it would be active in a real sample. In particular, one neutral dopant can't form a negative DX centre by taking another's electron.", "formula": "Zn47O48Sb", "nearest_dopants_apart_ang": 10.4, "vectors_ang": [[0.0, 0.0, -10.423], [-9.706, -5.604, 0.0], [-9.706, 5.604, 0.0]]}, "structure": {"method": "r²SCAN in VASP 6.6.1 (our patched build), on a k-mesh of 3×3×3, through Γ, with our own optimiser. PBEsol first relaxed 6 starts with no symmetry in a cell of 72 atoms: the dopant on its site, with its neighbours moved out or in, with a bond broken in either of two ways, and shaken. r²SCAN then relaxed the lowest few there, each with the symmetry that it nearly had, and the best once more with no symmetry and a bond stretched. That search was repeated in a cell of 32 atoms, where free electrons cost more, and its best form, if new, was tried too. The lowest, and up to five others that might be lower at this concentration, were then relaxed in this cell. A form with less symmetry is taken only if it's lower by about 0.03 eV. In r²SCAN, a dopant whose valence differs from the replaced atom's began with a moment, and unless one is given lost it, or was lower without it. A hybrid's own relaxation, which wasn't run, might trap a carrier that this leaves free.", "known_error": "The search can miss a lower form for a dopant with two or more spare electrons. ", "site": "Zn site, beside 4 O", "point_group": "3m", "keeps_the_site's_symmetry": true, "dopant's_move_ang": 0.16, "bonds_ang": ["O 2.029", "O 2.029", "O 2.029", "O 2.594"], "the_replaced_atom's_bonds_ang": ["O 1.971", "O 1.971", "O 1.971", "O 1.978"], "atoms_near_the_dopant_ang": ["Sb 0.000 0.000 0.000", "O -1.572 -0.908 -0.906", "O 0.000 1.815 -0.906", "O 1.572 -0.908 -0.906", "O 0.000 0.000 2.594", "Zn -1.688 -0.974 2.611", "Zn 0.000 1.949 2.611", "Zn 1.687 -0.974 2.611", "Zn -3.279 -0.006 -0.169", "Zn 1.645 -2.837 -0.169", "Zn -1.645 -2.837 -0.169", "Zn 1.634 2.843 -0.169", "Zn -1.634 2.843 -0.169", "Zn 3.279 -0.006 -0.169", "O 0.000 0.000 -3.484", "Zn -1.622 -0.937 -2.963", "Zn 0.000 1.873 -2.963", "Zn 1.622 -0.937 -2.963", "O -3.210 -0.021 1.799", "O 1.623 -2.769 1.799", "O -1.623 -2.769 1.799", "O 1.587 2.790 1.799", "O -1.587 2.790 1.799", "O 3.210 -0.021 1.799", "O 0.000 -3.710 -0.772", "O 3.213 1.855 -0.772", "O -3.213 1.855 -0.772"], "other_forms": [{"energy_over_it_eV": 0.03, "site": "Zn site, beside 4 O", "point_group": "m", "keeps_the_site's_symmetry": false, "dopant's_move_ang": 0.28, "atoms'_largest_offset_from_that_point_group_ang": 0.008, "bonds_ang": ["O 2.043", "O 2.122", "O 2.128", "O 2.170"]}], "notes": ["Another site or form lies close, and the other methods might prefer it."]}, "lattice_strain": {"method": "r²SCAN in VASP 6.6.1 (our patched build): the doped cell's stress, less the undoped cell's and corrected for the plane waves' cutoff and the forces left on its atoms, over the host's stiffness. This is the strain that would free the cell, to first order, averaged over the dopant's orientations. It includes the free carriers' own effect. The bands below are at the undoped lattice, and the gap's further change is the undoped host's under this strain, in r²SCAN.", "known_error": "Against measured lattices, for 17 dopants in Si, Ge, diamond, GaAs, GaSb and two oxides, the median error in the strain over the dopants' density was 0.25 Å³, or 9%, with every sign right, which passed our check. In those oxides, Nb's in SrTiO₃ was 1% too large, and Sn's in In₂O₃ 37% too small. It has no layered host.", "mean_linear_strain_percent": 0.366, "by_axis_percent": {"across c": 0.135, "along c": 0.828}, "linear_strain_over_the_dopants'_density_ang3": 4.15, "gap's_further_change_eV": -0.025}, "bands": {"method": "Each method is a self-consistent run in VASP 6.6.1 (our patched build) on the structure above, with a Gaussian smearing of 0.08 eV and no spin–orbit coupling. Our own script unfolds its orbitals by projecting them on the host's Bloch states. A doped cell's band edge is where most of the weight of the host's edge state has gone, so the dopant's own states may lie in the gap beyond it. Where the dopant splits degenerate states, an edge or valley is the mean of those that fold onto one k-point of the cell. Changes are from the same cell with no dopant, and an edge's own shift is against the mean potential at the cores of the host's atoms beyond the dopant's neighbours. A share on an atom is that of the weight within all the atoms' spheres. Carriers count as free where over half of their orbital (or 35%, if that gives a whole number of them) lies on the host's few states nearest the edge, or nearly all on its nearest dozen, and the edge itself holds some. Two filled orbitals that share one such state evenly count as one. The plane waves reach 430 eV, with the PAW files O_GW, Sb_GW and Zn_GW. The undoped host's Fermi surface for that many carriers comes from fine k-meshes of its primitive cell, in the same method, at 0 K, and gives the rigid bands' values. The unfolded band's shift and slope at one pair of k-points then give the values with the dopant, and those with the same carriers in a uniform background in its place. Those points lie away from the array's Bragg planes, on HSE06's surface for the nearest of 0.5, 1, 2 or 3 carriers in the cell. An ordered array also slows an orbital just by mixing in the host's states that it folds nearby, as a random alloy wouldn't. So the slope is divided by that which the same mixture of up to 14 of the nearest would have in the rigid bands. The Fermi level and the edges keep the array's repulsion between those states, except among nearly level ones, whose mean is taken. The optical mass is ne²/ε₀ωp², with ωp unscreened, so a measured plasma edge lies lower by about √ε∞. It has no enhancement by phonons. None of these functionals has the carriers' dynamical screening, which narrows a real doped crystal's gap, and only the hybrid has part of their exchange. The absorption edge is the lowest vertical transition that the carriers don't block, whether or not it's allowed, with no excitons or band tails. The band that holds no carriers is taken to shift as its edge does. The array folds host states near the conduction edge onto each other, and the dopant's self-consistent potential mixes them. The scattering potential is the root-mean-square matrix element between those that first become nearly level, about 1.05 eV from the edge and 0.60 Å⁻¹ apart, times the cell's volume. Where a second band is nearly level at the same wavevector, the mean includes the element with it too, which may be zero by symmetry. In the Born approximation the rate of scattering between them goes as its square. It isn't a mobility, and says nothing of scattering between other states. It's left out where the dopant mixes them strongly with further levels. Levels are from the doped cell's valence edge, and their ranges are over the k-points that were run. The dopant's own are the states with over a quarter of their weight on it, within the energies that were looked at.", "known_error": "The masses missed our check against measured plasma energies: for 10 pairs of host and dopant, HSE06's median error was 32%, and the meta-GGAs' 19 to 34%. In HSE06, Mo in In₂O₃ got no mass, and counts as a miss. P in Ge was within 1%, Sn in In₂O₃ about 10% too light, C in GaAs 45% too heavy, and Nb in SrTiO₃ 65% too light. Two labs' masses for Al in ZnO themselves differ by a factor of 1.8. The rise of the absorption edge, or of the Fermi level over the valence edge, missed our check: for 10 donors in oxides and GaN, HSE06's was always above the measured one, by a median of 0.24 eV, or 82%, and the meta-GGAs' by 0.23 to 0.29 eV. It had the right order in 39 of the 41 pairs of one lab's samples that differ by over 0.05 eV. The gap's narrowing by carriers missed our check: for Si in β-Ga₂O₃ and Zn in GaAs, HSE06 gave only about 12% of that inferred from measurements, and the meta-GGAs about 5%. Which of a dopant's carriers are bound, and its own levels, weren't checked against measurements, and one dopant in a cell can't be a mixture of charge states. Mo on 6.25% of In₂O₃'s In sites has no free electrons here in HSE06, though measured Mo-doped films have 2 to 5×10²⁰ cm⁻³. In our tests on F in ZnO and Al in Si, a cutoff of 620 eV with finer grids moved the meta-GGAs' change of gap, Fermi level and mass by at most 1%. For Al in 54 atoms of Si, a finer k-mesh moved HSE06's by 3%, 1% and under 1%. The array's shape matters. For 147 dopants in two shapes of cell, scaled to one concentration, r²SCAN's change of gap differed by a median of 0.012 eV (28% of it), and for one in ten by over 0.04 eV, or more than its own size. Between two shapes of cell, for 120 donors and acceptors in r²SCAN, the dopant's effect on the Fermi level differed by a median of 0.006 eV (2% of its depth), and for one in ten by over 0.04 eV (9%). Its effect on the mass differed by under 4% of the mass for nine in ten.", "HSE06, a screened hybrid": {"k_mesh": "2×2×2, shifted off Γ", "spin": "It was run without spin.", "outcome": "Each dopant gives 1 free electron to the host's conduction band, or 8.8×10²⁰ cm⁻³.", "undoped_gap_eV": 2.513, "gap_change_eV": 0.171, "conduction_edge": {"shift_eV": 0.188, "weight_kept_percent": 81, "on_the_dopant_percent": 6.9, "split_between": [{"shift_eV": -1.995, "weight_percent": 16}, {"shift_eV": 0.188, "weight_percent": 81}]}, "valence_edge": {"shift_eV": 0.017, "weight_kept_percent": 85, "on_the_dopant_percent": 0.0}, "free_electrons": {"with_the_dopant": {"fermi_level_above_the_conduction_edge_eV": 0.809, "fermi_level_above_the_valence_edge_eV": 3.493, "absorption_edge's_rise_eV": 1.096, "optical_mass_in_electron_masses": 0.457, "unscreened_plasma_energy_eV": 1.63}, "undoped_in_a_uniform_background": {"gap_change_eV": -0.105, "fermi_level_above_the_conduction_edge_eV": 1.038, "absorption_edge's_rise_eV": 1.049, "optical_mass_in_electron_masses": 0.411, "unscreened_plasma_energy_eV": 1.72}, "undoped_with_rigid_bands": {"fermi_level_above_the_conduction_edge_eV": 1.011, "absorption_edge's_rise_eV": 1.127, "optical_mass_in_electron_masses": 0.419, "optical_mass_by_axis": {"across c": 0.425, "along c": 0.408}, "unscreened_plasma_energy_eV": 1.7, "states_at_the_fermi_level_per_eV_cm3": 1.7e+21}}, "band_at_the_fermi_surface": {"slope_over_the_undoped_band's": 0.92, "with_only_the_seven_nearest_put_down_to_the_array": 0.91, "with_the_array's_own_slowing": 0.82, "weight_kept_percent": 85, "on_the_dopant_percent": 4.2, "mostly_in_its_shell": "p", "on_the_replaced_atom_when_undoped_percent": 1.0}, "scattering_potential_for_electrons_eV_ang3": 97.0, "impurity_bands_in_the_gap": [{"mean_eV": 0.57, "range_eV": [0.5, 0.59], "filled_percent": 100, "on_the_dopant_percent": 24, "on_its_neighbours_percent": 51, "can_hold_electrons": 2}], "dopant's_own_levels": [{"shell": "p", "lies": "in the conduction band", "mean_eV": 4.56, "range_eV": [4.48, 4.64], "filled_percent": 0, "on_the_dopant_percent": 34}], "energies_looked_at_eV": [-1.2, 6.2]}, "r²SCAN, a meta-GGA": {"k_mesh": "3×3×3, through Γ", "spin": "It was run without spin.", "outcome": "Each dopant gives 1 free electron to the host's conduction band, or 8.8×10²⁰ cm⁻³.", "undoped_gap_eV": 1.232, "gap_change_eV": 0.309, "conduction_edge": {"shift_eV": 0.333, "weight_kept_percent": 71, "on_the_dopant_percent": 9.4, "split_between": [{"shift_eV": -1.069, "weight_percent": 25}, {"shift_eV": 0.333, "weight_percent": 71}]}, "valence_edge": {"shift_eV": 0.024, "weight_kept_percent": 84, "on_the_dopant_percent": 0.0}, "free_electrons": {"with_the_dopant": {"fermi_level_above_the_conduction_edge_eV": 0.784, "fermi_level_above_the_valence_edge_eV": 2.325, "absorption_edge's_rise_eV": 1.204, "optical_mass_in_electron_masses": 0.481, "unscreened_plasma_energy_eV": 1.59}, "undoped_in_a_uniform_background": {"gap_change_eV": -0.018, "fermi_level_above_the_conduction_edge_eV": 1.064, "absorption_edge's_rise_eV": 1.157, "optical_mass_in_electron_masses": 0.436, "unscreened_plasma_energy_eV": 1.67}, "undoped_with_rigid_bands": {"fermi_level_above_the_conduction_edge_eV": 1.06, "absorption_edge's_rise_eV": 1.171, "optical_mass_in_electron_masses": 0.437, "optical_mass_by_axis": {"across c": 0.443, "along c": 0.424}, "unscreened_plasma_energy_eV": 1.67, "states_at_the_fermi_level_per_eV_cm3": 1.7e+21}, "rigid_bands'_change_with_spin_orbit_coupling": {"fermi_level's_depth_eV": 0.0, "optical_mass_percent": 0}}, "band_at_the_fermi_surface": {"slope_over_the_undoped_band's": 0.91, "with_only_the_seven_nearest_put_down_to_the_array": 0.9, "with_the_array's_own_slowing": 0.81, "weight_kept_percent": 84, "on_the_dopant_percent": 3.7, "mostly_in_its_shell": "p", "on_the_replaced_atom_when_undoped_percent": 0.9}, "scattering_potential_for_electrons_eV_ang3": 100.0, "impurity_bands_in_the_gap": [{"mean_eV": 0.26, "range_eV": [0.14, 0.33], "filled_percent": 100, "on_the_dopant_percent": 18, "on_its_neighbours_percent": 48, "can_hold_electrons": 2}], "energies_looked_at_eV": [-1.2, 5.0]}, "TASK, a meta-GGA made for band gaps": {"k_mesh": "3×3×3, through Γ", "spin": "It was run without spin.", "outcome": "Each dopant gives 1 free electron to the host's conduction band, or 8.8×10²⁰ cm⁻³.", "undoped_gap_eV": 2.066, "gap_change_eV": 0.189, "conduction_edge": {"shift_eV": 0.218, "weight_kept_percent": 82, "on_the_dopant_percent": 5.6, "split_between": [{"shift_eV": -1.824, "weight_percent": 14}, {"shift_eV": 0.218, "weight_percent": 82}]}, "valence_edge": {"shift_eV": 0.029, "weight_kept_percent": 84, "on_the_dopant_percent": 0.0}, "free_electrons": {"with_the_dopant": {"fermi_level_above_the_conduction_edge_eV": 0.774, "fermi_level_above_the_valence_edge_eV": 3.029, "absorption_edge's_rise_eV": 1.078, "optical_mass_in_electron_masses": 0.485, "unscreened_plasma_energy_eV": 1.58}, "undoped_in_a_uniform_background": {"gap_change_eV": -0.045, "fermi_level_above_the_conduction_edge_eV": 0.987, "absorption_edge's_rise_eV": 1.056, "optical_mass_in_electron_masses": 0.431, "unscreened_plasma_energy_eV": 1.68}, "undoped_with_rigid_bands": {"fermi_level_above_the_conduction_edge_eV": 0.979, "absorption_edge's_rise_eV": 1.094, "optical_mass_in_electron_masses": 0.432, "optical_mass_by_axis": {"across c": 0.439, "along c": 0.419}, "unscreened_plasma_energy_eV": 1.68, "states_at_the_fermi_level_per_eV_cm3": 1.7e+21}}, "band_at_the_fermi_surface": {"slope_over_the_undoped_band's": 0.89, "with_only_the_seven_nearest_put_down_to_the_array": 0.89, "with_the_array's_own_slowing": 0.79, "weight_kept_percent": 84, "on_the_dopant_percent": 4.6, "mostly_in_its_shell": "p", "on_the_replaced_atom_when_undoped_percent": 1.0}, "scattering_potential_for_electrons_eV_ang3": 86.0, "impurity_bands_in_the_gap": [{"mean_eV": 0.26, "range_eV": [0.2, 0.33], "filled_percent": 100, "on_the_dopant_percent": 18, "on_its_neighbours_percent": 49, "can_hold_electrons": 2}], "dopant's_own_levels": [{"shell": "p", "lies": "in the conduction band", "mean_eV": 3.94, "range_eV": [3.9, 4.0], "filled_percent": 0, "on_the_dopant_percent": 37}], "energies_looked_at_eV": [-1.2, 5.8]}, "LAK, a meta-GGA made for gaps and bonding": {"k_mesh": "3×3×3, through Γ", "spin": "It was run without spin.", "outcome": "Each dopant gives 1 free electron to the host's conduction band, or 8.8×10²⁰ cm⁻³.", "undoped_gap_eV": 1.462, "gap_change_eV": 0.288, "conduction_edge": {"shift_eV": 0.314, "weight_kept_percent": 75, "on_the_dopant_percent": 8.5, "split_between": [{"shift_eV": -1.245, "weight_percent": 21}, {"shift_eV": 0.314, "weight_percent": 75}]}, "valence_edge": {"shift_eV": 0.025, "weight_kept_percent": 84, "on_the_dopant_percent": 0.0}, "free_electrons": {"with_the_dopant": {"fermi_level_above_the_conduction_edge_eV": 0.774, "fermi_level_above_the_valence_edge_eV": 2.525, "absorption_edge's_rise_eV": 1.174, "optical_mass_in_electron_masses": 0.483, "unscreened_plasma_energy_eV": 1.59}, "undoped_in_a_uniform_background": {"gap_change_eV": -0.006, "fermi_level_above_the_conduction_edge_eV": 1.026, "absorption_edge's_rise_eV": 1.131, "optical_mass_in_electron_masses": 0.437, "unscreened_plasma_energy_eV": 1.67}, "undoped_with_rigid_bands": {"fermi_level_above_the_conduction_edge_eV": 1.024, "absorption_edge's_rise_eV": 1.136, "optical_mass_in_electron_masses": 0.438, "optical_mass_by_axis": {"across c": 0.443, "along c": 0.427}, "unscreened_plasma_energy_eV": 1.67, "states_at_the_fermi_level_per_eV_cm3": 1.7e+21}}, "band_at_the_fermi_surface": {"slope_over_the_undoped_band's": 0.91, "with_only_the_seven_nearest_put_down_to_the_array": 0.9, "with_the_array's_own_slowing": 0.81, "weight_kept_percent": 85, "on_the_dopant_percent": 3.8, "mostly_in_its_shell": "p", "on_the_replaced_atom_when_undoped_percent": 0.9}, "scattering_potential_for_electrons_eV_ang3": 95.0, "impurity_bands_in_the_gap": [{"mean_eV": 0.28, "range_eV": [0.19, 0.35], "filled_percent": 100, "on_the_dopant_percent": 19, "on_its_neighbours_percent": 48, "can_hold_electrons": 2}], "dopant's_own_levels": [{"shell": "p", "lies": "in the conduction band", "mean_eV": 3.58, "range_eV": [3.51, 3.66], "filled_percent": 0, "on_the_dopant_percent": 29}], "energies_looked_at_eV": [-1.2, 5.3]}, "agreement": "The methods agree on the number of free carriers. At the undoped lattice the gap widens in HSE06, r²SCAN, TASK and LAK. Against the rigid bands', the optical mass rises in HSE06, r²SCAN, TASK and LAK."}, "run_times": ["PBEsol relaxation of a doped cell in VASP, 12 runs (32 to 72 atoms): 142 to 1,493 s each on 8 vCPUs (AMD EPYC).", "r²SCAN relaxation of a doped cell in VASP, 19 runs (32 to 96 atoms): 1,211 to 7,697 s each on 32 vCPUs (AMD EPYC, Intel Xeon).", "r²SCAN relaxation of a doped cell in VASP, 5 runs (32 atoms): 957 to 1,729 s each on 16 vCPUs (AMD EPYC, Intel Xeon).", "r²SCAN bands of the doped cell in VASP (96 atoms): 942 s on 32 vCPUs (AMD EPYC).", "r²SCAN bands of the undoped cell in VASP (96 atoms): 664 s on 32 vCPUs (AMD EPYC).", "r²SCAN bands of the undoped cell with carriers in a uniform background in VASP (96 atoms): 846 s on 32 vCPUs (AMD EPYC).", "TASK bands of the doped cell in VASP (96 atoms): 1,123 s on 32 vCPUs (AMD EPYC).", "TASK bands of the undoped cell in VASP (96 atoms): 1,267 s on 32 vCPUs (AMD EPYC).", "TASK bands of the undoped cell with carriers in a uniform background in VASP (96 atoms): 1,005 s on 32 vCPUs (AMD EPYC).", "LAK bands of the doped cell in VASP (96 atoms): 776 s on 32 vCPUs (AMD EPYC).", "LAK bands of the undoped cell in VASP (96 atoms): 598 s on 32 vCPUs (AMD EPYC).", "LAK bands of the undoped cell with carriers in a uniform background in VASP (96 atoms): 1,056 s on 32 vCPUs (AMD EPYC).", "HSE06 bands of the doped cell in VASP (96 atoms): 10,492 s on 32 vCPUs (AMD EPYC).", "HSE06 bands of the undoped cell in VASP (96 atoms): 7,174 s on 32 vCPUs (AMD EPYC).", "HSE06 bands of the undoped cell with carriers in a uniform background in VASP (96 atoms): 9,400 s on 32 vCPUs (AMD EPYC).", "r²SCAN stress of the doped cell in VASP (96 atoms): 1,528 s on 32 vCPUs (AMD EPYC).", "r²SCAN stress of the undoped cell in VASP (96 atoms): 1,824 s on 32 vCPUs (AMD EPYC)."]}